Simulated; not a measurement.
{"formula": "YVO4", "space_group": "I4_1/a", "property": "surface energy and band edges", "of": {"face": "(1 1 2)", "termination": "O, with O at 0.87 Å beneath it as cut"}, "method": {"name": "r²SCAN on a slab, with HSE06 for the band edges that are marked so", "program": "dft", "known_error": "In our tests on ten faces, ionisation energies were on average 0.4 eV off in HSE06 and 0.8 in r²SCAN, and up to 1.1 and 1.7 too low (MgO), and seven faces' affinities 0.3 and 0.4 eV off on average, and up to 0.9 and 1.2; the surface energy is untested."}, "notes": ["The band edges are the crystal's own, and leave out the face's states in the gap.", "The cut isn't flat, but goes round some atoms.", "The cut breaks 17.0 Y–O (2.35 to 2.38 Å) bonds per nm², for the two new faces together.", "The slab is bare and stoichiometric. A learned potential (PET-OMat) chose its cut and starting positions, from which r²SCAN relaxed it, with its middle held. A reconstruction may have been missed.", "The remaining notes are on the crystal's structure and ground state.", "A real form can lie above another if it is made at high pressure or temperature. DFT can also misrank two forms, as r²SCAN puts rutile above anatase, and hcp Co above bcc.", "In our tests on thirteen oxides of pentavalent V, the gap in r²SCAN was from 13% narrower than the measured one to 30% wider, and more often wider."], "values": {"surface_energy_J_per_m2": 1.03, "ionisation_energy_eV": 7.6, "electron_affinity_eV": 4.43, "ionisation_energy_hse06_eV": 8.35, "electron_affinity_hse06_eV": 3.95, "gap_at_face_eV": 2.9, "filled_surface_states_above_valence_top_eV": 0.28, "tensile_surface_stress_averaged_over_directions_N_per_m": 1.0, "outer_atoms_move_out_from_slab_middle_A": {"O": -0.08}}, "structure": {"origin_choice": 2, "cell": {"a": 5.028, "c": 11.203}, "sites": [["Y", "4a", 0, 0.25, 0.125], ["V", "4b", 0, 0.25, 0.625], ["O", "16f", 0.1446, 0.0034, 0.2946]], "relaxed_in": "r²SCAN", "starting_structure": "a calculated one from the Materials Project", "slab": {"atoms": 72, "thickness_A": 18.0, "surface_cell": {"a": 6.63, "b": 7.11, "gamma": 90.0}}}, "ground_state": {"method": "r²SCAN", "program": "dft", "energy_above_hull_meV_per_atom": 24, "magnetic_order": "none"}, "notes_on_the_results": {"notes": ["The remaining notes are on the crystal's structure and ground state.", "The crystal lies 24 meV per atom above another structure of this formula, a measured one (COD 9009764) in space group I4_1/amd."]}, "run_times": {"this_property": ["The learned potential PET-OMat, first guess at the structure, which DFT may not use (12 atoms): 9 s on 4 vCPUs (AMD EPYC).", "The learned potential PET-OMat, screening and relaxations of candidate slabs, 3 runs (at most 128 atoms): from 1.7 min (1 face) to 12 min (12 faces) on 16 vCPUs (AMD EPYC), summing to 16 min.", "r²SCAN relaxation in a fixed cell, 6 runs (cell with vacuum): from 8 s (36 atoms, 12 k-points, 6 steps) to 28 s (72 atoms, 9 k-points, 6 steps) on 16 vCPUs (AMD EPYC), summing to 97 s.", "r²SCAN single point, 8 runs: from 9 s (12 atoms, 80 k-points) to 29 s (36 atoms, 16 k-points, cell with vacuum) on 4 vCPUs (AMD EPYC), summing to 2.2 min.", "r²SCAN single point, 4 runs (cell with vacuum): from 12 s (36 atoms, 16 k-points) to 33 s (72 atoms, 12 k-points) on 16 vCPUs (AMD EPYC), summing to 81 s.", "r²SCAN single point with band energies, 3 runs (cell with vacuum): from 22 s (36 atoms, 16 k-points, bands at 38 k-points) to 53 s (72 atoms, 12 k-points, bands at 20 k-points) on 16 vCPUs (AMD EPYC), summing to 2.0 min.", "r²SCAN single point with band energies, 2 runs (12 atoms, bands at 1 k-point): 5 s (32 k-points) and 5 s (4×4×4 k-mesh) on 4 vCPUs (AMD EPYC).", "HSE06 single point with band energies (12 atoms, 32 k-points, bands at 2 k-points): 11 s on 16 vCPUs (AMD EPYC).", "HSE06 single point, 3 runs (cell with vacuum): from 89 s (24 atoms, 9 k-points) to 11 min (48 atoms, 4 k-points) on 16 vCPUs (AMD EPYC), summing to 17 min.", "Together these used 10 vCPU-hours.", "These runs were for 3 cuts of its faces together."]}}